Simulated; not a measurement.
{"formula": "Sc5Mg4", "space_group": "P6_3/mcm", "property": "optical response and colour of a metal", "method": {"name": "r²SCAN", "program": "dft", "known_error": "In our tests on 21 metals, its reflectance near 633 nm missed the measured one by 4 percentage points in the median, but by 19 to 28 in copper, TiN and AuAl₂, and in an earlier test by 38 in VN."}, "notes": ["The spectrum is that of independent particles, without local fields or spin–orbit coupling. The free electrons' damping isn't calculated, but taken as 0.1 eV. The transitions between bands are smeared by 0.1 eV, and their lifetimes, which would smooth peaks and dips, are left out.", "A reflectance is a flat surface's at normal incidence, and the colour is that of its mirror reflection in daylight. They and ε are means over polarisations. The film is free-standing and has that mean ε, and the sunlight is AM1.5G. The sphere is far smaller than the wavelength, and a value for a range is a mean over photon energy.", "The lowest plasmon is taken as the first energy at which ε₁ rises through zero with an ε₂ under 2, or under 5 if that zero is sharp. The strongest peak of energy loss can lie far higher. Over 8 eV ε₁ often grazes zero, so the plasmon can be many eV wide, and another zero could have counted. Its energy hasn't been tested against measurement."], "caution": "The crystal's structure or ground state is in some doubt; see the notes after the results.", "structure": {"cell": {"a": 8.887, "c": 6.275}, "sites": [["Sc", "4d", "1/3", "2/3", 0], ["Sc", "6g", 0.3439, 0, 0.25], ["Mg", "2b", 0, 0, 0], ["Mg", "6g", 0.6721, 0, 0.25]], "relaxed_in": "r²SCAN", "starting_structure": "a calculated one from the Alexandria database"}, "values": {"unscreened_plasma_energy_of_free_electrons_eV": 2.57, "least_unscreened_plasma_energy_over_polarisations_eV": 2.5, "polarisation_of_plasmon_and_onset": "none, as they are those of the mean ε", "lowest_plasmon_eV": 11.91, "interband_onset_eV": null, "reflectance_percent": {"450 nm": 46, "550 nm": 54, "633 nm": 53, "650 nm": 52}, "permittivity_at_633_nm": {"ε1": -2.7, "ε2": 16}, "interband_ε2": {"0.5 eV": 77, "0.75 eV": 42, "1 eV": 22, "1.25 eV": 20, "1.5 eV": 19, "2 eV": 16, "3 eV": 9.1, "5 eV": 7.4}, "plasmonic_quality_−ε1/ε2_at_633_nm": 0.17, "colour_CIELAB": {"L*": 78, "a*": -2, "b*": 6, "C*": 6}, "sunlight_absorbed_by_an_opaque_piece_percent": 43, "daylight_through_a_10_nm_film_percent": 31, "width_of_hyperbolic_range_eV": 0.0, "absorption_of_a_small_sphere_in_water_um2_per_um3": {"400 to 700 nm": 23, "700 to 1350 nm": 7.2}, "mean_interband_ε2_from_800_to_2500_nm": 31}, "ground_state": {"method": "r²SCAN", "program": "dft", "energy_above_hull_meV_per_atom": 73, "magnetic_order": "none"}, "notes_on_the_results": {"notes": ["The free electrons' plasma energy is 2.57 eV (2.6 across c and 2.5 along c). With the transitions between bands, the lowest plasmon lies at 11.91 eV, where the mean ε₁ rises through zero and ε₂, with the free electrons' part, is 0.18.", "Up to 8 eV, the mean ε₂ of the transitions between bands has a local peak of 7.3 at 5.3 eV. It is already over 1 at 0.3 eV, the lowest energy that is looked at, so no onset is given. A clear window, in which it stays under 1 just above the plasmon, is looked for only where the plasmon lies under 5 eV.", "At 633 nm, by axis, ε is −4.6 + 18i across c and 1.0 + 13i along c. Depending on the polarisation, it reflects 57% across c and 45% along c, a contrast of 13 points by the unrounded values.", "The absorption of a small sphere of it in water has no strong, clear peak between 0.5 and 5 eV, but rises to 66 μm² per μm³ by 5 eV. The sphere's plasmon needs ε₁ near −3.5 and a small ε₂.", "From 4.64 eV to 4.99 eV, ε₁ is negative for one polarisation and positive for another, and that is the widest of several such stretches. But to count as hyperbolic it has to be larger in size than ε₂ in both, and no such range is 0.05 eV wide. Within that stretch it comes nearest at 4.88 eV, where ε is 0.71 + 6.9i across c and −2.0 + 6.6i along c.", "The remaining notes are on the crystal's structure and ground state.", "Another structure of this formula, one from Alexandria in space group I4/mmm, lies 26 meV per atom below the crystal."]}, "run_times": {"this_property": ["r²SCAN single point with independent-particle optics (18 atoms, 175 k-points, 267 bands, k·p interpolation between the k-points): 3.6 min on 4 vCPUs (Intel Xeon)."]}}